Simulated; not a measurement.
{"formula": "PdIn", "space_group": "C2/m", "property": "plasma frequency and Fermi velocity", "method": {"name": "r²SCAN", "program": "The DFT code and BoltzTraP2 26.3.1", "known_error": "In our tests on 28 metals, its plasma frequencies missed the measured ones by 13% in the median and were mostly too high, most of all in the magnets Fe and FeSn, at 1.7 and 2.6 times the measured."}, "notes": ["BoltzTraP2 interpolated the bands from 897 irreducible k-points. The sums over the Fermi surface are at 300 K, without spin–orbit coupling. The plasma frequency is Drude's, unscreened. All electrons are taken to have one mean free path λ, which isn't calculated. Correlations that make electrons heavier are left out."], "values": {"plasma_frequency_eV": 5.57, "rms_fermi_velocity_1e5_m_per_s": 8.06, "resistivity_times_mean_free_path_1e-16_ohm_m2": 13.3, "lowest_plasma_frequency_eV": 4.3, "highest_plasma_frequency_eV": 6.68, "resistivity_times_mean_free_path_along_best_axis_1e-16_ohm_m2": 9.74, "resistivity_times_mean_free_path_along_worst_axis_1e-16_ohm_m2": 20.7}, "structure": {"cell": {"a": 13.179, "b": 4.425, "c": 7.583, "beta": 122.38}, "sites": [["Pd", "2a", 0, 0, 0], ["Pd", "4i", 0.1065, 0, 0.4467], ["Pd", "4i", 0.2594, 0, 0.2695], ["In", "2d", 0, 0.5, 0.5], ["In", "4i", 0.1499, 0, 0.8493], ["In", "4i", 0.372, 0, 0.7567]], "relaxed_in": "r²SCAN", "starting_structure": "a calculated one from the Alexandria database"}, "ground_state": {"method": "r²SCAN", "program": "dft", "energy_above_hull_meV_per_atom": 3, "magnetic_order": "none"}, "notes_on_the_results": {"notes": ["The plasma frequency is 6.68 eV along b, 5.48 at 8° from a and 4.30 at 8° from the normal to the ab plane, with a root mean square of 5.57. On their own k-mesh, these sums have 0.34 states per eV and atom at the Fermi level.", "The resistivity times λ is 9.74 × 10⁻¹⁶ Ω m² along b, 13.2 at 9° from a and 20.7 at 9° from the normal to the ab plane, with a harmonic mean of 13.3."]}, "run_times": {"this_property": ["r²SCAN single point with band energies, 5 runs (10 atoms, 240 k-points): from 7 s (bands at 119 k-points) to 34 s (bands at 897 k-points) on 16 vCPUs, summing to 96 s.", "BoltzTraP2, band interpolation and Boltzmann transport, 3 runs (10 atoms, 6 bands): from 7 s (119 irreducible k-points) to 10 s (897 irreducible k-points) on 4 vCPUs (AMD EPYC), summing to 25 s.", "Together these used 27 vCPU-minutes."]}}